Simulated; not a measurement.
{"formula": "Ba2LaPtO6", "space_group": "Fm-3m", "property": "orbital make-up of the electronic states", "method": {"name": "r²SCAN, with Löwdin's projections of the states", "program": "our DFT code", "known_error": "In our tests on 61 crystals, our DFT code and VASP agreed within 0.05 eV on a centre and 1 point on a share nine times in ten, but another choice of orbitals often changes a share by 10 to 60% of itself, and typically moves a centre by 0.1 eV, or by 0.3 for an early metal's d and 0.7 for a metal's p."}, "notes": ["Our DFT code projects the states on free atoms' orbitals, made orthogonal by Löwdin's method, and our own script averages over energy, so counts and shares are approximate.", "A shell's centre is the mean energy of the middle 80% of its filled states, over all its element's atoms, and its marks are the means around their 10% and 90% points. Its count includes its share of the bonds, so a formally empty shell has one too.", "What a shell has below the lowest energy that is counted, as in the 2s bands of N, O and F, is left out, so its count can be short.", "Energies are from the Fermi level, and states are counted down to −12 eV, or −17 for Ba 5p. A shell may have gaps between its marks, so its centre is a mean and needn't be a level. Weight in a distant band can pull a mark far out, and the centre too.", "Densities of states are of both spins, and are converged to about 5%, except beside narrow peaks and in dips. Those at the Fermi level are averaged over about 0.1 eV, so beside a steep edge they take in its tail.", "The rest of the states lies in shells that aren't named, such as most elements' outer s, or in no orbital, as between the atoms. Most metals' empty p shells aren't projected on, so their neighbours' counts and shares take in part of that weight.", "The empty d shell of Ba is projected on for the shares, and not for the counts.", "The d shells of Ba and La are wide enough to take in part of the neighbours' states, so their weight in the filled states and at the Fermi level can be too high.", "The f shell of La is empty in the free atom, so its count is mixed in from other states, and its weight in the filled states and at the Fermi level depends much on the projection.", "These states are calculated without spin–orbit coupling, which would split Ba 5p and Pt 5d.", "The remaining notes are on the crystal's structure and ground state.", "Without a U, r²SCAN can turn an insulating oxide or halide with moments into a metal.", "The magnetic orders were compared without spin–orbit coupling, which is strong on Pt, and can change which is lowest.", "r²SCAN can give a metal moments that are too large, or that the real one lacks, and can choose the wrong order."], "caution": "The crystal's structure or ground state is in some doubt; see the notes after the results.", "values": {"filled_shells": {"Ba 5p": {"electrons_per_atom": 5.9, "centre_eV": -11.77, "lower_mark_eV": -12.0, "upper_mark_eV": -11.5}, "La 5d": {"electrons_per_atom": 1.4, "centre_eV": -3.08, "lower_mark_eV": -7.1, "upper_mark_eV": -1.1}, "La 4f": {"electrons_per_atom": 0.3, "centre_eV": -2.05, "lower_mark_eV": -4.7, "upper_mark_eV": -0.5}, "Pt 5d": {"electrons_per_atom": 7.2, "centre_eV": -4.33, "lower_mark_eV": -6.0, "upper_mark_eV": -0.3}, "O 2p": {"electrons_per_atom": 4.9, "centre_eV": -2.46, "lower_mark_eV": -5.4, "upper_mark_eV": -0.8}}, "states_at_the_fermi_level_per_eV_per_atom": 0.49, "mean_states_per_eV_per_atom_in_ranges_from_the_fermi_level": {"−1.5 to 0 eV": 0.7, "−0.3 to 0 eV": 0.61, "0 to 0.3 eV": 0.33, "0 to 1.5 eV": 0.067}, "shares_at_the_fermi_level_percent": {"O 2p": 52, "Pt 5d": 39, "Ba 5d": 4, "La 4f": 1, "La 5d": 1, "the rest": 3}, "states_at_the_fermi_level_per_eV_per_atom_of_its_element": {"Ba 5d": 0.1, "La 5d": 0.045, "La 4f": 0.054, "Pt 5d": 1.93, "O 2p": 0.43}}, "structure": {"cell": {"a": 8.588}, "sites": [["Ba", "8c", 0.25, 0.25, 0.25], ["La", "4a", 0, 0, 0], ["Pt", "4b", 0.5, 0.5, 0.5], ["O", "24e", 0.2703, 0, 0]], "relaxed_in": "r²SCAN", "starting_structure": "a calculated one from the Open Quantum Materials Database"}, "ground_state": {"method": "r²SCAN", "program": "our DFT code", "energy_above_hull_meV_per_atom": 0, "magnetic_order": "ferromagnetic"}, "notes_on_the_results": {"notes": ["Within 1.5 eV of the Fermi level the density of states, per eV and atom and averaged over about 0.1 eV, is highest (1.12) at −1.20 eV. It stays above half of that from −2.68 to −0.93 eV, which reaches beyond those 1.5 eV. Within 1.5 eV of the Fermi level it is lowest (0.000) at the upper end of that range.", "The remaining notes are on the crystal's structure and ground state.", "The Pt ions lie on a symmetry axis and, by a rough count from the net moment, may have their d level partly filled. Uniform strains that split it led to no clearly lower state, but no run started from a Jahn–Teller distortion that alternates from ion to ion. So r²SCAN could have missed a gap that needs such a distortion, or an order of the orbitals or charges.", "Spin–orbit coupling takes the ground state's largest spin moment from 0.36 to 0.18 μB."]}, "run_times": {"this_property": ["Our DFT code, r²SCAN single point with density of states, 2 runs (10 atoms, 7×7×7 k-mesh, 13×13×13 k-mesh for the density of states, spin-polarised): 18 s each on 16 vCPUs (AMD EPYC).", "Of these, the runs added for the analysis of the shells (methods run: r²SCAN) used 4.8 vCPU-minutes.", "Of these, the runs added for the analysis of the Fermi level (methods run: r²SCAN) used 4.8 vCPU-minutes.", "A calculation may also rest on runs that weren't added for it."]}}